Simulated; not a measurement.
{"formula": "LaMgMnGe2", "space_group": "I-4m2", "property": "electric field gradients and quadrupole couplings", "method": {"name": "r²SCAN", "program": "dft", "known_error": "In our tests on 74 crystals, none a known magnet or with a U, 83 quadrupole couplings lay typically 10% from the measured ones, but small ones can be far off, and in four salts with nearly degenerate d orbitals Fe's Mössbauer splittings were mostly 1.6 to 3 times too large."}, "notes": ["The gradients are for atoms at rest. Vzz is the tensor's principal value of largest size. A coupling is the size of eQVzz/h, for the isotope's tabulated quadrupole moment Q (Stone, IAEA, INDC(NDS)-0833, 2021).", "The gradients are those of the magnetic state, whose order, uneven filling of the orbitals or slight distortion can give a site a gradient or an asymmetry that the structure's symmetry forbids. Where it makes a site's atoms differ, the largest is given. An NQR line leaves out the hyperfine field of that order, which would split it.", "The remaining notes are on the crystal's structure and ground state.", "r²SCAN can give a metal moments that are too large, or that the real one lacks, and can choose the wrong order."], "caution": "Some of these results are doubtful; see the notes after them.", "values": {"sites": {"La": {"Vzz_1e21_V_per_m2": 1.58, "asymmetry": 0.0, "isotope": "139La", "quadrupole_coupling_size_MHz": 7.88, "highest_NQR_line_MHz": 1.69}, "Mg": {"Vzz_1e21_V_per_m2": -0.12, "asymmetry": 0.0, "isotope": "25Mg", "quadrupole_coupling_size_MHz": 0.569, "highest_NQR_line_MHz": 0.171}, "Mn": {"Vzz_1e21_V_per_m2": -1.2, "asymmetry": 0.0, "Vzz_axis": "along c", "isotope": "55Mn", "quadrupole_coupling_size_MHz": 9.55, "highest_NQR_line_MHz": 2.86}, "Ge": {"Vzz_1e21_V_per_m2": 10.4, "asymmetry": 0.07, "isotope": "73Ge", "quadrupole_coupling_size_MHz": 49.3, "highest_NQR_line_MHz": 8.22}}}, "structure": {"cell": {"a": 4.298, "c": 11.326}, "sites": [["La", "2a", 0, 0, 0], ["Mg", "2c", 0, 0.5, 0.25], ["Mn", "2d", 0, 0.5, 0.75], ["Ge", "4e", 0, 0, 0.3857]], "relaxed_in": "r²SCAN", "starting_structure": "a calculated one from the Open Quantum Materials Database"}, "ground_state": {"method": "r²SCAN", "program": "dft", "energy_above_hull_meV_per_atom": 18, "magnetic_order": "ferromagnetic"}, "notes_on_the_results": {"notes": ["By Löwdin's projections, Mn's d orbitals hold 5.56 electrons, and dxy + dx²−y² − (dxz + dyz)/2 − dz² is +0.02, with z along the axis of Vzz. These counts move charge from anions to cations, so they compare only between sites with like neighbours, and to about 0.03 electron. A positive imbalance makes Vzz more positive, but uneven p orbitals, which aren't counted, often outweigh it.", "At La, Mg and Ge, a coarser mesh of k-points may change the gradient by up to a quarter, or by 0.04 × 10²¹ V/m² where it is small."]}, "run_times": {"this_property": ["r²SCAN single point with electric field gradients (5 atoms, 4,000 k-points, spin-polarised): 53 s on 16 vCPUs (AMD EPYC).", "r²SCAN single point with electric field gradients (5 atoms, 1,944 k-points, spin-polarised): 1.7 min on 4 vCPUs (AMD EPYC).", "r²SCAN single point (5 atoms, 1,024 k-points, spin-polarised): 73 s on 4 vCPUs (AMD EPYC).", "Together these used 26 vCPU-minutes."]}}